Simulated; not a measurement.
{"formula": "Sc4BBi2", "space_group": "I4/mmm", "property": "surface energy and work function", "of": {"face": "(1 0 3)", "termination": "half a plane of Sc, with Sc at 0.13 Å and Bi at 1.48 Å beneath it as cut"}, "method": {"name": "r²SCAN on a slab", "program": "dft", "known_error": "In our r²SCAN tests, work functions were 0.2 eV too low on average and up to 0.7 (37 faces of 16 crystals), and five elements' mean surface energies within 21% of measurement; compounds' are untested."}, "notes": ["The surface stress is rough: in our test on one face of a metal, it went from 0.8 to 1.9 N/m with the mesh and the thickness.", "The cut leaves half of one plane on each side, and a face that ends in a whole plane can have very different values.", "The cut breaks 21.2 Sc–Bi (3.04 to 3.26 Å), 8.5 Sc–Sc (3.26 to 3.27 Å) and 2.1 Sc–B (2.30 Å) bonds per nm², for the two new faces together.", "The slab is bare and stoichiometric. A learned potential (PET-OMat) chose its cut and starting positions, from which r²SCAN relaxed it. A reconstruction may have been missed, and no other thickness was tried.", "The values leave out spin–orbit coupling."], "values": {"surface_energy_J_per_m2": 1.19, "work_function_eV": 2.95, "tensile_surface_stress_averaged_over_directions_N_per_m": 0.4, "outer_atoms_move_out_from_slab_middle_A": {"Sc": -0.2}}, "structure": {"cell": {"a": 4.607, "c": 15.099}, "sites": [["Sc", "4c", 0, 0.5, 0], ["Sc", "4e", 0, 0, 0.154], ["B", "2a", 0, 0, 0], ["Bi", "4e", 0, 0, 0.3551]], "relaxed_in": "r²SCAN", "starting_structure": "a calculated one from the Alexandria database", "slab": {"atoms": 56, "thickness_A": 13.6, "surface_cell": {"a": 9.21, "b": 10.49, "gamma": 102.7}}}, "ground_state": {"method": "r²SCAN", "program": "dft", "energy_above_hull_meV_per_atom": 7, "magnetic_order": "none"}, "notes_on_the_results": {"notes": ["Another cut of this face gives 1.14 J/m², as the mean of its two sides."]}, "run_times": {"this_property": ["The learned potential PET-OMat, first guess at the structure, which DFT may not use (7 atoms): 7 s on 4 vCPUs (AMD EPYC).", "The learned potential PET-OMat, screening and relaxations of candidate slabs, 3 runs (at most 112 atoms): from 47 s (1 face) to 3.7 min (14 faces) on 16 vCPUs (AMD EPYC), summing to 5.4 min.", "r²SCAN relaxation in a fixed cell, 6 runs (cell with vacuum): from 9 s (14 atoms, 64 k-points, 4 steps) to 6.1 min (56 atoms, 20 k-points, 6 steps) on 16 vCPUs, summing to 16 min.", "r²SCAN single point, 4 runs: from 53 s (14 atoms, 144 k-points, cell with vacuum) to 5.0 min (7 atoms, 1,440 k-points) on 4 vCPUs (Intel Xeon), summing to 11 min.", "r²SCAN single point, 7 runs: from 23 s (14 atoms, 630 k-points) to 6.3 min (56 atoms, 42 k-points, cell with vacuum) on 16 vCPUs, summing to 16 min.", "Together these used 11 vCPU-hours.", "These runs were for 6 cuts of its faces together."]}}